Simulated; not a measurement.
{"material": "amorphous Al₆₅Ca₁₉Si₁₆ oxynitride with 38% N", "nominal_atomic_percent": {"Al": 28.92, "Ca": 8.45, "N": 21.1, "O": 34.42, "Si": 7.12}, "how_its_cells_were_made": "The learned potential PET-MAD-S 1.6 cooled 6 melts of about 100 atoms (starting temperature 3500 to 4000 K) at 76 to 88 K/ps, with its pressure corrected to DFT's, to 45% of their starting temperature, and then to 300 K in a few ps. VASP, in r²SCAN+rVV10 without spin, then relaxed each glass's atoms and volume at 0 K. Springs kept the hot anions from pairing. So fast a quench leaves more disorder than a real glass has, and the composition may really crystallise or unmix.", "cell": "Number 5 of 6. One cell's values scatter about the glass's.", "atoms_in_the_cell": {"Al": 29, "Ca": 8, "N": 21, "O": 34, "Si": 7}, "structure": {"method": "A learned potential's quench, last relaxed in r²SCAN+rVV10 by our DFT code.", "cubic_cell_side_angstrom": 10.504, "positions_angstrom": {"Al": [[5.57, 3.91, 4.24], [9.76, 3.24, 6.09], [4.38, 10.22, 0.18], [5.36, 9.71, 5.82], [7.45, 2.93, 6.63], [3.79, 1.23, 4.32], [8.46, 2.89, 9.09], [9.31, 1.55, 1.73], [0.31, 1.11, 9.85], [4.72, 9.24, 2.84], [8.7, 5.79, 7.94], [0.7, 0.49, 4.28], [0.97, 5.85, 6.67], [3.63, 4.95, 1.08], [10.46, 8.24, 5.82], [10.21, 8.21, 8.67], [2.61, 8.12, 4.83], [8.34, 10.03, 0.01], [1.58, 9.34, 10.26], [5.35, 3.6, 9.27], [2.27, 0.42, 1.86], [2.45, 3.04, 3.09], [0.03, 6.47, 3.88], [7.82, 9.0, 7.39], [2.3, 7.45, 1.85], [4.95, 7.19, 0.6], [8.58, 3.77, 3.55], [4.77, 2.05, 6.83], [2.83, 6.86, 9.02]], "Ca": [[10.28, 4.81, 0.66], [4.3, 5.36, 6.78], [5.81, 2.0, 1.53], [1.95, 3.1, 7.73], [10.18, 8.79, 2.05], [7.63, 9.72, 3.63], [2.87, 10.16, 7.39], [7.58, 6.61, 5.2]], "N": [[1.61, 1.48, 0.56], [2.11, 1.31, 3.48], [5.13, 10.5, 4.13], [9.72, 9.51, 7.11], [7.5, 10.05, 8.89], [2.09, 4.13, 1.77], [10.08, 6.88, 7.26], [9.13, 2.11, 7.49], [1.33, 6.85, 5.17], [1.86, 9.18, 1.54], [6.46, 7.03, 10.16], [3.17, 6.63, 0.35], [6.85, 3.83, 2.93], [6.71, 2.45, 8.42], [10.24, 9.81, 10.11], [3.94, 3.44, 0.07], [5.2, 5.79, 1.89], [5.27, 0.35, 7.31], [7.35, 7.15, 7.57], [5.28, 5.64, 4.73], [3.56, 7.68, 3.25]], "O": [[4.14, 2.96, 3.67], [1.29, 9.44, 4.99], [9.34, 1.96, 10.37], [5.88, 2.96, 5.74], [6.52, 3.88, 0.29], [8.48, 2.72, 4.96], [8.11, 8.57, 1.15], [0.16, 1.33, 5.7], [0.91, 0.96, 8.16], [2.32, 5.68, 7.81], [9.27, 7.13, 9.87], [0.71, 4.15, 6.2], [4.14, 3.27, 7.87], [6.09, 7.94, 3.41], [5.51, 0.85, 10.06], [4.48, 7.26, 8.39], [9.58, 3.16, 2.27], [1.2, 3.66, 9.73], [8.02, 5.86, 1.41], [0.69, 6.73, 2.25], [3.29, 1.57, 5.98], [9.96, 0.37, 3.0], [4.04, 0.45, 1.76], [3.85, 8.7, 5.94], [7.83, 0.62, 1.44], [7.05, 9.2, 5.8], [1.49, 8.05, 8.99], [3.1, 9.93, 9.59], [5.03, 8.85, 1.09], [8.92, 4.57, 9.23], [8.32, 4.53, 6.65], [5.81, 5.11, 8.4], [9.47, 7.97, 4.29], [9.32, 5.26, 4.08]], "Si": [[6.06, 6.72, 8.58], [10.09, 0.73, 7.14], [2.25, 3.06, 0.32], [6.32, 0.72, 8.63], [7.96, 7.16, 0.35], [5.01, 6.68, 3.45], [6.68, 4.85, 1.58]]}}, "density": {"method": "The volume that VASP's r²SCAN+rVV10 gave after the learned potential's quench.", "known_error": "It was 4% from the measured density (root mean square) in 45 oxide glasses and dense films.", "g_per_cm3": 3.06}, "thermal_conductivity": {"method": "Calculated by the harmonic theory of Allen and Feldman, in r²SCAN+rVV10 without spin, by our plane-wave PAW DFT code. That relaxed the cell's atoms again at its volume, to 0.003 eV/Å, and found its force constants by perturbation theory, at 500 eV and Γ. They were interpolated to 4×4×4 wavevectors, with the long-ranged forces of the Born charges. A mode's diffusivity sums its couplings to the others by the heat flux, and we gave that sum's delta function a Gaussian's standard deviation of 1.5 meV, which is four spacings of the lower half of the modes. The modes have Bose–Einstein statistics, and the structure is frozen at every temperature. Anharmonicity, the long free paths of sound waves, any electrons' heat and a film's interfaces are left out.", "known_error": "It usually reads low, and it failed its check on films. For about 55 bulk oxide glasses at room temperature, it gave a median 0.8 of the measured value, and 0.65 to 1.1 for eight in ten. About a quarter of those were measured as diffusivities, which we multiplied by our own heat capacities. For 19 oxide and nitride films the median was 0.8 too, but that range was 0.5 to 1.6, and it predicted the changes between one laboratory's films no better than assuming none. In–Zn and In–Ga–Zn oxides read 0.45 to 0.75, and no oxide of Hf or Zr could be checked. Other temperatures are nearly unchecked, and the cold values can be much lower still, as Si₃N₄'s was at 100 K.", "cautions": ["Some of these results are doubtful; see the notes after them."], "at_300_k_w_per_m_k": 1.22, "along_x_y_and_z_at_300_k_w_per_m_k": [1.17, 1.23, 1.25], "by_temperature_w_per_m_k": {"100 K": 0.507, "150 K": 0.776, "200 K": 0.972, "250 K": 1.11, "300 K": 1.22, "400 K": 1.35, "500 K": 1.43, "600 K": 1.48}, "notes_on_the_results": {"cautions": ["In this cell, halving or doubling the Gaussian changes the value at 100 K by 11%."]}}, "dielectric_response": {"method": "Perturbation theory in r²SCAN+rVV10 by our DFT code, on a shifted 2×2×2 mesh, with the ions' part from the harmonic modes at Γ. One soft mode can dominate that part in a cell.", "known_error": "These weren't themselves checked against measurements. In 356 oxide cells both constants were a median 2% above those of a method in VASP, whose static constant erred by about 25% against measured oxides. That one was 1.6 to 1.8 times too high for five of nine films with much La or Zr, and only 0.4 to 0.6 of the four highest measured constants, those of Nb₂O₅, SrTa₂O₆, LaLuO₃ and a bismuth borate.", "electronic_dielectric_constant": 3.38, "static_dielectric_constant": 10.6, "mean_born_charges_e": {"Al": 2.62, "Ca": 2.42, "N": -2.29, "O": -2.0, "Si": 2.96}}, "run_times": ["r²SCAN+rVV10 relaxation, perturbation theory with a field and Allen–Feldman sums in our DFT code (99 atoms): 329 s on 16 vCPUs (AMD EPYC)."]}